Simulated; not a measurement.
{"material": "amorphous SiO₂/largely crystalline HfO₂ with an oxide layer of 75% Sc and 25% La", "family": "dipole layers between amorphous silica and largely crystalline hafnia", "design": {"dopant": "La", "codopant": "Sc", "share": 75}, "added_cations_1e14_per_cm2": {"La": 1.81, "Sc": 5.44}, "method": "Learned potentials made this structure. NEP89 quenched the two films, and PET-MAD relaxed them, and then, with every mass set to 25 u, melted the middle of the stack at 5000 K, held it at 3200 K for 4.5 ps, cooled it to 1400 K in 9 ps and then to 100 K, and relaxed it. r²SCAN at 500 eV (PAW, Γ point, dipole correction) then relaxed it for up to 12 steps, towards 0.12 eV/Å. Atoms tagged 0 stayed where the potentials put them, and those tagged 2 moved as one body. The undoped stacks' and crystalline oxides' values were calculated beforehand in the DFT code, with the same PAW files. A threshold shift is the vacuum step of a blank, which is the same stack with a layer of HfO₂, less this stack's.", "check_against_measurements": "This method missed its check: for six elements, differences between mean shifts were 0.32 V off, where 0.25 was allowed and predicting no change gives 0.44. That supports a large change's direction, and not its size. The other quantities are unchecked. Measured with Sc alone, in other stacks: −0.05 V for a whole film of its oxide, with fixed charge taken out (Adachi et al., ECS Transactions 11(4), 157, 2007).", "limits": "There is no silicon channel, gate metal or fixed charge, and the layer was put at the interface by hand. The potentials have no explicit long-range electrostatics. PET-MAD's energies favour large dipoles more than r²SCAN's do, so it probably exaggerates differences between layers. The slab's free faces can set its gap. The melt's height is fixed by an assumed volume for each oxide, which the added thickness mostly repeats.", "note": "This is one small glass. Its step scatters from glass to glass by 0.6 to 1.2 V, depending on the layer, so only the mean of many is a prediction. A state's shares are as the DFT code divides it among the atoms, and another division would give other shares.", "zero_of_the_shifts": "The blank only adds HfO₂ to HfO₂, which should shift nothing, yet its vacuum step lies 0.26 ± 0.05 V from that of the stack with no layer, for an unknown cause. So the zero of these shifts is unsure by about that much, and those from the blank were mostly more negative than the measured ones.", "threshold_shift_of_all_cells_V": {"mean": -0.344, "standard_error": 0.061, "cells": 128, "mean_from_the_stack_with_no_layer": -0.079}, "r2SCAN": {"vacuum_step_hafnia_less_silica_eV": -0.907, "slab_gap_eV": 4.242, "highest_filled_state_shares": {"Si": 0.01, "O": 0.93, "Hf": 0.01, "La": 0.02, "Sc": 0.04}, "lowest_empty_state_shares": {"Si": 0.01, "O": 0.41, "Hf": 0.42, "La": 0.01, "Sc": 0.14}, "threshold_shift_V": -0.566, "largest_force_left_eV_per_angstrom": 0.076, "dopants": {"La": {"effective_coordination_number": 4.42, "oxygen_bond_angstrom": 2.389, "share_of_its_oxygens_on_Si": 0.0, "share_of_its_oxygens_on_Hf": 0.56}, "Sc": {"effective_coordination_number": 4.66, "oxygen_bond_angstrom": 2.046, "share_of_its_oxygens_on_Si": 0.33, "share_of_its_oxygens_on_Hf": 0.48}}, "Si_O_Si_bridges": 45, "oxygens_on_one_Si": 6, "O_O_bonds": 0}, "structure_from_the_learned_potentials": {"cell_angstrom": [10.5, 10.5, 29.0], "elements": "Si Si O O O O O Si O O Si O O O Si O O O Si O O Si Si O O O O Si O O O O Si O Si O Si O Si O O O O O Si O Si Si Si O O Si Si O O O O O O Si O O O O O Si O Si Si O Si O O O O Hf O Hf Hf Hf O O O O O O Hf Hf Hf O O O Hf Hf Hf O O O O O Hf O O O O Hf Hf O O Hf O Hf O O O Hf Hf O O O Hf Hf O O Hf O Hf Hf O Hf O Hf O O O O O O O O O O O O La Sc Sc O O O O O O O O Sc O O O Sc Sc O La Sc", "tags": "00011101010000001100100100011011000111101101111110000000010110110001011022212212211211211212211211212222111122221212121212111122212211111111222211111111111111111111", "positions_angstrom": [[7.484, 8.54, 6.274], [7.099, 0.85, 6.263], [1.597, 6.34, 5.932], [8.448, 4.316, 13.574], [5.193, 4.462, 12.18], [6.538, 8.76, 11.276], [4.735, 9.194, 8.941], [1.98, 9.256, 11.642], [6.748, 2.186, 5.396], [8.409, 0.063, 11.597], [2.865, 2.581, 6.399], [6.34, 3.605, 7.507], [8.898, 7.745, 6.321], [1.711, 3.65, 5.962], [1.023, 4.974, 6.573], [5.766, 0.5, 7.162], [2.66, 5.424, 12.435], [4.682, 6.363, 10.848], [5.43, 6.338, 6.038], [4.28, 2.982, 5.759], [5.78, 0.663, 12.119], [6.027, 9.98, 8.413], [9.657, 0.68, 8.093], [10.015, 3.08, 11.763], [5.428, 6.012, 7.653], [2.886, 7.628, 7.889], [1.308, 4.886, 8.175], [3.825, 5.056, 11.385], [1.347, 6.312, 10.43], [9.919, 5.189, 6.382], [6.643, 0.344, 9.628], [0.069, 5.634, 12.652], [6.574, 5.019, 8.29], [10.076, 2.051, 8.887], [5.82, 3.424, 5.966], [1.518, 2.78, 10.228], [6.804, 10.321, 11.153], [3.835, 1.64, 13.572], [1.355, 6.372, 12.037], [6.456, 7.503, 5.608], [3.758, 1.604, 10.665], [9.947, 4.591, 9.772], [7.07, 8.876, 7.822], [1.696, 7.887, 12.555], [6.071, 5.55, 11.164], [6.593, 4.781, 9.867], [9.955, 4.141, 13.044], [4.128, 0.941, 12.171], [9.686, 9.751, 10.849], [3.097, 2.569, 7.998], [2.08, 8.963, 5.803], [1.762, 10.338, 6.633], [2.645, 7.499, 6.284], [8.332, 1.097, 7.283], [2.472, 10.2, 8.077], [7.482, 9.965, 5.462], [10.321, 6.966, 8.332], [2.437, 8.716, 10.208], [4.007, 6.961, 5.595], [0.455, 5.753, 9.228], [3.245, 10.03, 12.275], [2.395, 1.121, 5.878], [9.565, 10.063, 9.259], [3.602, 4.143, 10.095], [0.201, 0.15, 6.962], [9.241, 6.435, 7.211], [7.943, 5.784, 7.902], [10.442, 3.068, 10.146], [3.154, 8.936, 8.81], [0.649, 10.195, 11.479], [3.015, 2.683, 9.656], [5.884, 4.93, 5.31], [5.612, 4.167, 21.674], [5.614, 7.668, 21.667], [8.139, 0.674, 21.868], [0.14, 7.65, 19.529], [8.136, 7.672, 21.865], [4.355, 0.667, 23.251], [5.394, 0.674, 19.524], [9.605, 4.17, 23.263], [2.885, 7.664, 21.858], [2.621, 5.829, 16.05], [4.224, 9.429, 19.582], [0.364, 0.68, 21.669], [0.18, 3.728, 14.471], [1.5, 5.855, 19.902], [4.356, 4.166, 23.256], [7.924, 2.488, 18.285], [2.735, 9.447, 18.135], [5.645, 2.42, 23.631], [9.5, 5.822, 19.794], [0.361, 4.168, 21.68], [9.605, 7.671, 23.252], [8.048, 5.862, 18.29], [0.125, 4.152, 19.47], [3.206, 2.413, 23.685], [1.521, 9.411, 20.017], [9.223, 4.181, 17.861], [0.397, 9.422, 23.614], [6.71, 4.142, 18.1], [1.773, 9.418, 22.147], [0.363, 7.666, 21.669], [2.889, 0.671, 21.86], [3.206, 9.416, 23.672], [9.179, 7.595, 18.129], [0.32, 0.683, 19.633], [5.322, 4.195, 19.569], [2.771, 2.488, 16.169], [8.455, 5.926, 23.684], [9.608, 0.672, 23.254], [5.616, 0.678, 21.672], [1.769, 2.418, 22.159], [5.329, 10.067, 15.22], [5.644, 9.419, 23.618], [4.261, 2.372, 19.769], [7.021, 5.92, 22.156], [2.852, 2.416, 18.256], [8.136, 4.171, 21.877], [6.666, 7.601, 17.891], [3.206, 5.92, 23.682], [5.333, 7.665, 19.483], [7.024, 9.422, 22.155], [1.541, 2.512, 19.983], [5.764, 6.637, 14.759], [7.929, 9.26, 18.314], [6.741, 2.436, 20.051], [4.354, 7.665, 23.246], [1.769, 5.915, 22.159], [8.458, 9.421, 23.683], [2.773, 5.959, 18.19], [0.395, 5.922, 23.63], [7.021, 2.422, 22.161], [6.712, 9.325, 20.013], [1.373, 4.148, 17.823], [1.497, 7.72, 18.071], [6.936, 0.658, 18.19], [6.744, 5.958, 19.973], [9.537, 9.665, 19.459], [6.68, 3.401, 15.107], [4.1, 0.767, 17.787], [8.457, 2.42, 23.69], [5.645, 5.919, 23.623], [0.397, 2.417, 23.633], [2.885, 4.167, 21.874], [3.803, 7.748, 15.254], [7.34, 7.631, 15.644], [1.726, 4.073, 15.782], [1.523, 0.691, 18.075], [3.898, 4.201, 18.086], [2.74, 9.613, 16.071], [8.523, 1.999, 16.419], [9.525, 2.261, 19.497], [4.203, 6.012, 19.729], [9.552, 8.192, 11.157], [8.028, 9.469, 16.387], [7.962, 7.876, 12.272], [8.128, 5.854, 16.135], [7.901, 8.624, 14.027], [7.187, 6.046, 12.146], [3.766, 0.771, 15.507], [8.582, 3.866, 15.642], [3.991, 7.649, 17.713], [7.308, 0.476, 14.866], [6.44, 4.872, 13.954]]}, "structure_after_r2SCAN": {"cell_angstrom": [10.5, 10.5, 29.0], "elements": "Si Si O O O O O Si O O Si O O O Si O O O Si O O Si Si O O O O Si O O O O Si O Si O Si O Si O O O O O Si O Si Si Si O O Si Si O O O O O O Si O O O O O Si O Si Si O Si O O O O Hf O Hf Hf Hf O O O O O O Hf Hf Hf O O O Hf Hf Hf O O O O O Hf O O O O Hf Hf O O Hf O Hf O O O Hf Hf O O O Hf Hf O O Hf O Hf Hf O Hf O Hf O O O O O O O O O O O O La Sc Sc O O O O O O O O Sc O O O Sc Sc O La Sc", "tags": "00011101010000001100100100011011000111101101111110000000010110110001011022212212211211211212211211212222111122221212121212111122212211111111222211111111111111111111", "positions_angstrom": [[7.484, 8.54, 6.274], [7.099, 0.85, 6.263], [1.597, 6.34, 5.932], [8.335, 4.158, 13.373], [5.154, 4.369, 12.196], [6.63, 8.658, 11.009], [4.735, 9.194, 8.941], [1.972, 9.203, 11.644], [6.748, 2.186, 5.396], [8.423, -0.019, 11.561], [2.865, 2.581, 6.399], [6.34, 3.605, 7.507], [8.898, 7.745, 6.321], [1.711, 3.65, 5.962], [1.023, 4.974, 6.573], [5.766, 0.5, 7.162], [2.575, 5.315, 12.445], [4.61, 6.3, 10.919], [5.43, 6.338, 6.038], [4.28, 2.982, 5.759], [5.773, 0.485, 12.053], [6.027, 9.98, 8.413], [9.657, 0.68, 8.093], [9.985, 2.991, 11.68], [5.428, 6.012, 7.653], [2.886, 7.628, 7.889], [1.308, 4.886, 8.175], [3.786, 4.962, 11.428], [1.372, 6.289, 10.412], [9.919, 5.189, 6.382], [6.666, 0.371, 9.593], [-0.025, 5.59, 12.562], [6.574, 5.019, 8.29], [10.076, 2.051, 8.887], [5.82, 3.424, 5.966], [1.526, 2.741, 10.22], [6.843, 10.228, 11.067], [3.859, 1.646, 13.422], [1.309, 6.306, 12.012], [6.456, 7.503, 5.608], [3.754, 1.469, 10.571], [9.96, 4.587, 9.769], [7.07, 8.876, 7.822], [1.702, 7.812, 12.552], [6.011, 5.485, 11.213], [6.565, 4.805, 9.872], [9.848, 4.077, 12.904], [4.138, 0.853, 12.085], [9.726, 9.713, 10.829], [3.097, 2.569, 7.998], [2.08, 8.963, 5.803], [1.762, 10.338, 6.633], [2.645, 7.499, 6.284], [8.332, 1.097, 7.283], [2.472, 10.2, 8.077], [7.482, 9.965, 5.462], [10.321, 6.966, 8.332], [2.433, 8.7, 10.203], [4.007, 6.961, 5.595], [0.456, 5.753, 9.221], [3.243, 9.949, 12.298], [2.395, 1.121, 5.878], [9.599, 10.056, 9.248], [3.603, 4.065, 10.119], [0.201, 0.15, 6.962], [9.241, 6.435, 7.211], [7.943, 5.784, 7.902], [10.458, 3.053, 10.109], [3.154, 8.936, 8.81], [0.664, 10.167, 11.505], [3.018, 2.623, 9.646], [5.884, 4.93, 5.31], [5.347, 4.039, 21.321], [5.35, 7.54, 21.314], [7.875, 0.546, 21.515], [-0.127, 7.517, 19.168], [7.872, 7.544, 21.512], [4.091, 0.54, 22.898], [5.149, 0.542, 19.185], [9.34, 4.042, 22.91], [2.621, 7.536, 21.505], [2.455, 5.745, 15.758], [3.966, 9.311, 19.288], [0.1, 0.552, 21.317], [0.059, 3.632, 14.313], [1.241, 5.728, 19.557], [4.092, 4.038, 22.904], [7.682, 2.348, 17.97], [2.484, 9.308, 17.831], [5.381, 2.292, 23.278], [9.235, 5.694, 19.435], [0.096, 4.04, 21.327], [9.341, 7.543, 22.899], [7.774, 5.732, 17.943], [-0.112, 4.037, 19.122], [2.941, 2.286, 23.333], [1.263, 9.286, 19.666], [8.982, 4.072, 17.512], [0.132, 9.294, 23.261], [6.471, 4.005, 17.774], [1.509, 9.29, 21.794], [0.098, 7.538, 21.316], [2.625, 0.543, 21.508], [2.942, 9.288, 23.319], [8.923, 7.447, 17.742], [0.06, 0.562, 19.284], [5.072, 4.066, 19.225], [2.6, 2.334, 15.882], [8.191, 5.798, 23.332], [9.344, 0.544, 22.901], [5.351, 0.55, 21.319], [1.505, 2.29, 21.807], [5.125, 9.874, 14.993], [5.38, 9.291, 23.266], [4.012, 2.244, 19.444], [6.757, 5.792, 21.803], [2.609, 2.28, 17.95], [7.872, 4.043, 21.524], [6.427, 7.49, 17.545], [2.942, 5.793, 23.329], [5.079, 7.551, 19.142], [6.759, 9.294, 21.802], [1.284, 2.388, 19.641], [5.492, 6.575, 14.584], [7.69, 9.137, 17.985], [6.491, 2.297, 19.707], [4.089, 7.537, 22.893], [1.504, 5.787, 21.806], [8.193, 9.293, 23.33], [2.55, 5.86, 17.872], [0.131, 5.794, 23.278], [6.757, 2.294, 21.809], [6.457, 9.213, 19.665], [1.146, 4.02, 17.481], [1.236, 7.586, 17.729], [6.683, 0.54, 17.828], [6.497, 5.84, 19.614], [9.302, 9.519, 19.106], [6.647, 3.096, 14.915], [3.865, 0.621, 17.48], [8.193, 2.292, 23.337], [5.38, 5.791, 23.27], [0.133, 2.29, 23.28], [2.621, 4.039, 21.521], [3.549, 7.677, 14.868], [7.084, 7.578, 15.36], [1.669, 3.966, 15.49], [1.285, 0.571, 17.75], [3.657, 4.077, 17.753], [2.485, 9.505, 15.775], [8.502, 1.789, 16.206], [9.276, 2.152, 19.176], [3.961, 5.888, 19.405], [9.658, 8.142, 11.086], [7.846, 9.375, 16.089], [7.993, 7.758, 12.09], [7.759, 5.646, 15.708], [7.691, 8.563, 13.76], [7.11, 6.002, 12.196], [3.586, 0.613, 15.284], [8.58, 3.632, 15.425], [3.744, 7.555, 17.431], [7.088, 0.45, 14.646], [6.426, 4.806, 14.059]]}, "run_times": ["melt and quench of 2 cells with the learned potential PET-MAD, 64 runs (164 atoms): 1,986 to 5,424 s each on 4 vCPUs (AMD EPYC, Intel Xeon).", "r²SCAN relaxation, 128 runs (164 atoms): 110 to 802 s each on 16 vCPUs (AMD EPYC, Intel Xeon).", "HSE06 single point, 4 runs (164 atoms): 373 to 626 s each on 16 vCPUs (AMD EPYC, Intel Xeon)."]}